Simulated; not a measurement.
{"formula": "La2Rh2O7", "space_group": "Fd-3m", "property": "magnetic ordering temperature, exchange couplings and magnons", "method": {"name": "r²SCAN linear response, with a classical Monte Carlo", "program": "The DFT code and UppASD 6.0.2"}, "notes": ["These values belong to the calculated collinear order, which may well not be the real one, and another order would have others.", "The spins are turned slightly, with all the electrons free to relax, and the energy is mapped on E = −Σ J e·e over pairs of unit vectors, so a positive J favours parallel spins.", "The Curie–Weiss temperature is much rougher than an ordering temperature, and can have the wrong sign where couplings compete.", "A coupling's neighbours are the number of such pairs that an atom of its first site has, on average.", "An element's sites are numbered as they come in the structure.", "The remaining notes are on the crystal's structure and ground state.", "Without a U, r²SCAN can turn an insulating oxide or halide with moments into a metal.", "r²SCAN can give a metal moments that are too large, or that the real one lacks, and can choose the wrong order."], "caution": "Some of these results are doubtful; see the notes after them.", "values": {"curie_temperature_K": 145, "mean_field_temperature_K": 268, "curie_weiss_temperature_K": 268, "model_keeps_the_order": true, "magnon_bandwidth_meV": 198, "mean_spins_with_what_they_induce_μB": {"Rh": 1.0}, "chief_couplings": [{"pair": "Rh–Rh", "distance_Å": 3.7, "neighbours": 6, "J_meV": 13.0}, {"pair": "Rh–Rh", "distance_Å": 6.41, "neighbours": 12, "J_meV": -0.39}, {"pair": "Rh–Rh", "distance_Å": 9.79, "neighbours": 24, "J_meV": -0.17}]}, "structure": {"origin_choice": 2, "cell": {"a": 10.461}, "sites": [["La", "16c", 0, 0, 0], ["Rh", "16d", 0.5, 0.5, 0.5], ["O", "8a", 0.125, 0.125, 0.125], ["O", "48f", 0.4222, 0.125, 0.125]], "relaxed_in": "r²SCAN", "starting_structure": "a calculated one from the Alexandria database"}, "ground_state": {"method": "r²SCAN", "program": "dft", "energy_above_hull_meV_per_atom": 25, "magnetic_order": "ferromagnetic"}, "notes_on_the_results": {"notes": ["An oxide or a halide without a gap is often a false metal, whose couplings can be far from the real crystal's.", "In this calculation it is a metal. The moment on O2 (0.12 μB) counts as induced, and not as a spin. Induced moments are by Hirshfeld's partitioning.", "All of one atom's couplings add up to: Rh +69.2 meV. The model fades them out between 12 and 24 Å, and each sum is of the faded ones, though the chief couplings are given whole.", "In the model this order is stable against every small turn, so no spiral, canting or other order lies lower.", "Moments this small change their size as they turn, which the model leaves out, so the temperatures may be wrong by a factor of two or more.", "The magnons are from linear spin-wave theory without anisotropy, and the stiffness D of ħω = Dq² is 145 meV Å². That is an exchange stiffness A of 0.81 pJ/m. But the long waves depend too much on distant couplings for that to be given as a value. The higher magnons would be broadened by the electrons' spin flips. The model holds these small moments at a fixed size, so its magnons may be far off.", "The response is on a k-mesh of 343 points, with a smearing of 0.1 eV.", "A metal's distant couplings converge slowly. In our test on 142 metals of up to 16 atoms, by the force theorem, a k-mesh 1.5 times as fine, with the couplings faded out by 36 Å, changed the mean-field temperature by a median 1%. It changed those stiffnesses and magnon speeds that we would give as values by a median 3%, and one in ten by over 14%, and it reversed the order's stability against small turns in 9 of the metals.", "The remaining notes are on the crystal's structure and ground state.", "The Rh ions lie on a symmetry axis and, by a rough count from the net moment, may have their d level partly filled, and no run started from a Jahn–Teller distortion that alternates from ion to ion. So r²SCAN could have missed a gap that needs such a distortion, or an order of the orbitals or charges.", "The ground state leaves out spin–orbit coupling, which is strong on Rh, and can change or remove the moments, and with them the order and any gap."]}, "run_times": {"this_property": ["r²SCAN single point (22 atoms, 4×4×4 k-mesh, spin-polarised, light settings): 15 s on 4 vCPUs (AMD EPYC).", "r²SCAN single point with exchange couplings (22 atoms, 7×7×7 k-mesh, spin-polarised): 7.8 min on 8 vCPUs (Intel Xeon).", "UppASD, classical Heisenberg Monte Carlo temperature scan with the model's ground state and spin waves (4 spins and 1,564 couplings per cell, supercells of some thousands of spins): 7.3 min on 2 vCPUs (AMD EPYC).", "Together these used 78 vCPU-minutes."]}}